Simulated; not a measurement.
{"formula": "Rb2TeO4", "space_group": "C2/m", "property": "Bader charges", "method": {"name": "r²SCAN, with Bader's analysis of the density", "program": "our DFT code", "known_error": "In our tests on over 100 crystals, our DFT code's and VASP's mean charges of an element differed by 0.01 e in the median, and by about 0.3 e at most, in perchlorates, where our DFT code's match a calculation with all the electrons."}, "notes": ["A Bader charge is not an oxidation state: in a salt it's usually smaller, and in an alloy it also counts how the atoms share the space.", "Our own script averages the atoms' charges, and gives any maximum of the density on a bond between two like atoms of a non-metal or metalloid to those atoms.", "The values leave out spin–orbit coupling.", "The remaining notes are on the crystal's structure and ground state.", "The gap in r²SCAN is typically 20 to 30% too narrow, by our tests."], "structure": {"cell": {"a": 12.979, "b": 6.329, "c": 7.934, "beta": 116.13}, "sites": [["Rb", "4i", 0.0104, 0, 0.2359], ["Rb", "4i", 0.3451, 0, 0.254], ["Te", "4i", 0.3253, 0, 0.7768], ["O", "4i", 0.1709, 0, 0.6247], ["O", "4i", 0.4097, 0, 0.6441], ["O", "8j", 0.1419, 0.2635, 0.0776]], "relaxed_in": "r²SCAN", "starting_structure": "a calculated one from the Open Quantum Materials Database"}, "values": {"mean_charges_e": {"Rb": 0.89, "Te": 3.11, "O": -1.22}, "mean_basin_volumes_Å3": {"Rb": 26.4, "Te": 13.6, "O": 19.8}}, "ground_state": {"method": "r²SCAN", "program": "our DFT code", "energy_above_hull_meV_per_atom": 0, "magnetic_order": "none"}, "run_times": {"this_property": ["Our DFT code, r²SCAN single point with Bader charges (14 atoms, 135 k-points): 17 s on 4 vCPUs (Intel Xeon)."]}}